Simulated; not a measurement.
{"formula": "TlCrBr3", "space_group": "Pm-3m", "property": "optical response and colour of a metal", "method": {"name": "r²SCAN+U+rVV10 (U = 1 eV on Cr)", "program": "dft", "known_error": "In our tests on 21 metals, its reflectance near 633 nm missed the measured one by 4 percentage points in the median, but by 19 to 28 in copper, TiN and AuAl₂, and in an earlier test by 38 in VN."}, "notes": ["The spectrum is that of independent particles, without local fields or spin–orbit coupling. The free electrons' damping isn't calculated, but taken as 0.1 eV. The transitions between bands are smeared by 0.1 eV, and their lifetimes, which would smooth peaks and dips, are left out.", "A reflectance is a flat surface's at normal incidence, and the colour is that of its mirror reflection in daylight. They and ε are means over polarisations. The film is free-standing and has that mean ε, and the sunlight is AM1.5G. The sphere is far smaller than the wavelength, and a value for a range is a mean over photon energy.", "These are the figures of the magnetic order that is given, and can change much with that order. The plasma energy and colour can be far off if the moments are false.", "The lowest plasmon is taken as the first energy at which ε₁ rises through zero with an ε₂ under 2, or under 5 if that zero is sharp. The strongest peak of energy loss can lie far higher.", "The remaining notes are on the crystal's structure and ground state.", "r²SCAN+U+rVV10 can choose the wrong magnetic order, or give one to a crystal that really has none."], "caution": "The crystal's structure or ground state is in some doubt; see the notes after the results.", "values": {"unscreened_plasma_energy_of_free_electrons_eV": 2.44, "lowest_plasmon_eV": 1.43, "interband_onset_eV": null, "width_of_clear_window_above_plasmon_eV": 2.49, "reflectance_percent": {"450 nm": 12, "550 nm": 8, "633 nm": 5, "650 nm": 5}, "permittivity_at_633_nm": {"ε1": 2.5, "ε2": 0.22}, "interband_ε2": {"0.5 eV": 4.0, "0.75 eV": 8.3, "1 eV": 3.8, "1.25 eV": 0.94, "1.5 eV": 0.34, "2 eV": 0.14, "3 eV": 0.24, "5 eV": 6.1}, "colour_CIELAB": {"L*": 34, "a*": -3, "b*": -12, "C*": 12}, "sunlight_absorbed_by_an_opaque_piece_percent": 76, "daylight_through_a_10_nm_film_percent": 96, "absorption_of_a_small_sphere_in_water_um2_per_um3": {"400 to 700 nm": 1.1, "700 to 1350 nm": 19}, "mean_interband_ε2_from_800_to_2500_nm": 3.7}, "structure": {"cell": {"a": 5.2}, "sites": [["Tl", "1a", 0, 0, 0], ["Cr", "1b", 0.5, 0.5, 0.5], ["Br", "3c", 0, 0.5, 0.5]], "relaxed_in": "r²SCAN+U+rVV10 (U = 1 eV on Cr)", "starting_structure": "a calculated one from the Alexandria database"}, "ground_state": {"method": "r²SCAN+U+rVV10", "program": "dft", "energy_above_hull_meV_per_atom": 36, "magnetic_order": "ferromagnetic"}, "notes_on_the_results": {"notes": ["With the transitions between bands, the lowest plasmon lies at 1.43 eV, where the mean ε₁ rises through zero and ε₂, with the free electrons' part, is 0.63.", "Up to 8 eV, the mean ε₂ of the transitions between bands has local peaks of 9.2 at 0.8 eV and 7.8 at 6.0 eV. It is already over 1 at 0.3 eV, the lowest energy that is looked at, so no onset is given. But it falls under 1 higher up. Counting only energies below 5 eV, it stays there longest from 1.24 eV, and that stretch ends at 3.92 eV. It stays under 1 from the plasmon up to 3.92 eV, which is a clear window of 2.49 eV.", "Between 0.5 and 5 eV, a small sphere of it in water absorbs with its most prominent peak at 1.16 eV, where its cross-section for each volume is 61 μm² per μm³ and ε is −2.9 + 1.8i. The sphere's plasmon needs ε₁ near −3.5 and a small ε₂.", "The remaining notes are on the crystal's structure and ground state.", "The Cr ions lie on a symmetry axis and, by a rough count from the net moment, may have their d level partly filled, and no run started from a Jahn–Teller distortion that alternates from ion to ion. So r²SCAN+U+rVV10 could have missed a gap that needs such a distortion, or an order of the orbitals or charges.", "The crystal comes out as a metal with its U, which suits insulators: a U favours moments, and an order of charges or orbitals that would open a gap can be missed."]}, "run_times": {"this_property": ["r²SCAN+U+rVV10 single point with independent-particle optics (5 atoms, 686 k-points, 71 bands, k·p interpolation between the k-points, spin-polarised): 33 s on 4 vCPUs (AMD EPYC)."]}}